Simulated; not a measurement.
{"formula": "Ba3Au2Sn4", "space_group": "C2/m", "property": "Mössbauer parameters", "of": {"nucleus": "119Sn"}, "method": {"name": "r²SCAN", "program": "dft", "known_error": "In our tests its isomer shifts missed 27 measured ones by 0.12 mm/s on average, and its splittings were typically a quarter off, and too large for tin(II)."}, "notes": ["The parameters are for atoms at rest. Velocities are for the γ ray of 23.87 keV. The splitting has the sign of eQVzz, for the excited level's tabulated quadrupole moment Q of −132 mb (Stone, IAEA, INDC(NDS)-0833, 2021). A site's number counts its element's sites in the structure's order.", "The isomer shift is against CaSnO₃ or SnO₂, from the density at the nucleus by a straight line that is fitted to the measured shifts of 27 sites. How well it ranks similar crystals hasn't been tested.", "Spin–orbit coupling is left out, which can move the gradients at and beside Au and Sn. In our tests it moved some heavy elements' by next to nothing, and Bi's in Bi₂Se₃ by over half.", "Where the asymmetry is near 1, the signs and Vzz's axis say little."], "caution": "The crystal's structure or ground state is in some doubt; see the notes after the results.", "values": {"sites": {"Sn1": {"isomer_shift_mm_per_s": 1.94, "quadrupole_splitting_mm_per_s": -0.68, "Vzz_1e21_V_per_m2": 8.05, "asymmetry": 0.36, "Vzz_axis": "towards a neighbouring Sn"}, "Sn2": {"isomer_shift_mm_per_s": 2.06, "quadrupole_splitting_mm_per_s": 1.08, "Vzz_1e21_V_per_m2": 11.3, "asymmetry": 0.98}}, "mean_isomer_shift_mm_per_s": 2.0}, "structure": {"cell": {"a": 13.093, "b": 4.778, "c": 9.697, "beta": 98.08}, "sites": [["Ba", "2a", 0, 0, 0], ["Ba", "4i", 0.3343, 0, 0.3383], ["Au", "4i", 0.3949, 0, 0.7194], ["Sn", "4i", 0.0562, 0, 0.3833], ["Sn", "4i", 0.2762, 0, 0.928]], "relaxed_in": "r²SCAN", "starting_structure": "a calculated one from the Alexandria database"}, "ground_state": {"method": "r²SCAN", "program": "dft", "energy_above_hull_meV_per_atom": 4, "magnetic_order": "none"}, "notes_on_the_results": {"notes": ["At Sn2 the asymmetry is so near 1 that the quadrupole splitting and Vzz have no sign.", "By Löwdin's projections, Sn1's valence shell holds 1.44 s and 3.05 p electrons, of which the p orbital along the axis of Vzz holds 0.89 electrons, and the two across it 1.08 each on average; Sn2's valence shell holds 1.42 s and 2.91 p electrons, of which the p orbital along the axis of Vzz holds 1.12 electrons, and the two across it 0.89 each on average. These counts move charge from anions to cations, so they compare only between sites with like neighbours, and to about 0.03 electron. In our tests such counts followed large changes of a gradient, but not always those of about 10%. In a few test crystals an s electron was worth about +3.6 mm/s of shift, and a p electron −0.4.", "The remaining notes are on the crystal's structure and ground state.", "The crystal's relaxation moved far from the starting structure."]}, "run_times": {"this_property": ["r²SCAN single point with electric field gradients, 2 runs (9 atoms): 22 s (750 k-points) and 34 s (1,512 k-points) on 16 vCPUs (AMD EPYC).", "r²SCAN single point (9 atoms, 375 k-points): 20 s on 16 vCPUs (AMD EPYC).", "Together these used 20 vCPU-minutes."]}}